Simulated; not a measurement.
{"reaction": "SiCl2(NH2)2 → SiCl(NH2)2 + Cl", "what": "Loss of Cl from diaminodichlorosilane as a radical, in the gas", "ligands": {"NH2": "amido"}, "about": "Each species is calculated as one uncharged molecule in vacuum, in its lowest form found, whatever its form in a real solid, liquid or vapour. Molecules are chosen to fill series, and some have never been made.", "series": ["Loss of Cl from MCl2(NH2)2 as a radical, in the gas", "Loss of X from Si(NH2)2X2 as a radical, in the gas", "Loss of Cl from SiCl2Z2 as a radical, in the gas", "Loss of Cl from SiClₙ(NH2)₄₋ₙ as a radical, in the gas"], "method": {"program": "The DFT code, in Gaussian basis sets, with all electrons and scalar relativity (X2C).", "structures": "Shapes, conformers and spins were searched with the learned potential OrbMol-v2. The lowest few of each spin were then relaxed in PBE0-D3(BJ), which also gave the harmonic vibrations. That used x2c-TZVPPall on C and H, and the energies' basis on other atoms.", "energies": "Single points on those structures, each with a search for lower electronic states, in x2c-TZVPPall (quadruple zeta from K on) with added diffuse functions, and with no counterpoise correction. Open shells are unrestricted, and so is a singlet where that lowers it. Each species has the spin that is lowest in ωB97M-V, which is the main method. ωB97M(2) is a double hybrid.", "CCSD(T)": "On restricted Hartree–Fock orbitals, in x2c-TZVPPall, plus MP2's change on going to x2c-QZVPPall with added diffuse functions. Hf to Hg instead have cc-pwCVTZ-PP and cc-pwCVQZ-PP, with core potentials. The valence is correlated, with any shells just under it, and the rest is frozen. It isn't extrapolated to a complete basis.", "thermal_terms": "An ideal gas at 1 bar, of rigid rotors with PBE0-D3(BJ)'s unscaled harmonic vibrations. The entropy of modes under about 100 cm⁻¹ is damped by Grimme's formula. Only one conformer counts, so entropies and free energies of floppy molecules are rough. All the methods share these terms, and the spin–orbit shift.", "charges_and_bond_orders": "Intrinsic charges and spin populations come from the DFT code's own form of intrinsic atomic orbitals, and bond orders are Wiberg–Mayer indices in similar orbitals.", "spin_orbit_coupling": "Only degenerate radicals' first-order lowering is counted, from their PBE0 orbitals, or for a free atom from the DFT code's built-in PBE atom."}, "check_against_measurements": "On 36 measured main-group bond enthalpies (nearly all to H, halogens or alkyls, and none of them to Ga or In), ωB97M-V is off by a mean of 10 kJ/mol (3.1%), and passes the marks that were set beforehand. Its changes between like molecules are 18% off, and 40 of the 40 clear ones have the right sign. The other methods' mean errors are PBE0-D3(BJ) 4.7% on 39, r²SCAN-D4 5.4% on 39, ωB97M(2) 3.3%, CCSD(T) 3.3% on 38. Cases that the two ωB97M functionals were probably fitted to don't count for those.", "check_of_the_search": "Of 139 random reactions that were searched again, with 2.5 times the effort and other random starts, 0 of 263 species and 2 of 32 saddles came out over 4 kJ/mol lower. The largest fall in a barrier was 41 kJ/mol (13%). The reaction enthalpies moved by a mean of 0.1 kJ/mol (0.04%). That leaves out 1 whose repeat hadn't ended.", "products_less_reactants": {"enthalpy_at_298_K_kJ_per_mol": {"ωB97M-V": 490.9, "PBE0-D3(BJ)": 470.5, "r²SCAN-D4": 469.0, "ωB97M(2)": 484.8, "CCSD(T)": 478.2}, "agreement": "The 5 values agree on its sign. They span 22 kJ/mol, or 4% of ωB97M-V's.", "its_parts_kJ_per_mol": {"ωB97M-V electronic energy": 498.9, "spin–orbit shift": -3.7, "PBE0-D3(BJ) zero-point energy": -7.5, "heating to 298 K": 3.2}, "PBE0-D3(BJ)_entropy_at_298_K_J_per_mol_K": 147, "ωB97M-V_Gibbs_energy_at_1_bar_kJ_per_mol": {"298 K": 447, "500 K": 417, "700 K": 387}, "D3(BJ)_dispersion's_part_of_PBE0's_value_kJ_per_mol": 6.6}, "the_broken_bond_in_PBE0-D3(BJ)": {"ligand": "Cl", "distances_Å": {"Si–Cl": 2.057}, "bond_order": 0.84, "relaxed_force_constant_N_per_m": 266, "ligand's_intrinsic_charge_e": -0.35, "ligand's_Bader_charge_e": -0.78, "electronic_energy_to_part_the_unrelaxed_fragments_kJ_per_mol": 480, "their_relaxation_afterwards_kJ_per_mol": {"the rest": -3, "the ligand": 0}}, "ceilings_on_the_rate": {"method": "A rough ceiling, as no path was searched: the equilibrium constant, times the rate at which the two products would rejoin if every collision of hard spheres 5 Å across did so, and at most kT/h. A barrier to rejoining, a change of spin or the need to line up makes the real rate lower, perhaps by powers of ten. It's the forward rate alone, in the high-pressure limit, so a small molecule at a reactor's pressure can be far slower, and a surface far faster. The rates aren't checked against measurements, and an error of 10 kJ/mol changes one 8-fold at 300 °C. The methods share their entropies, whose error can be tenfold too, and isn't in the spread.", "200 °C": {"log10_of_the_rate_per_s": {"ωB97M-V": -36.6, "PBE0-D3(BJ)": -34.4, "r²SCAN-D4": -34.2, "ωB97M(2)": -35.9, "CCSD(T)": -35.2}, "spread_across_methods_in_powers_of_ten": 2.4, "in_ωB97M-V": {"set_by": "the products' parting", "ΔH_kJ_per_mol": 491, "log10_of_the_prefactor_of_exp(−ΔH/RT)_per_s": 17.6}}, "300 °C": {"log10_of_the_rate_per_s": {"ωB97M-V": -27.2, "PBE0-D3(BJ)": -25.3, "r²SCAN-D4": -25.2, "ωB97M(2)": -26.6, "CCSD(T)": -26.0}, "spread_across_methods_in_powers_of_ten": 2.0, "in_ωB97M-V": {"set_by": "the products' parting", "ΔH_kJ_per_mol": 491, "log10_of_the_prefactor_of_exp(−ΔH/RT)_per_s": 17.6}}, "400 °C": {"log10_of_the_rate_per_s": {"ωB97M-V": -20.6, "PBE0-D3(BJ)": -19.0, "r²SCAN-D4": -18.9, "ωB97M(2)": -20.1, "CCSD(T)": -19.6}, "spread_across_methods_in_powers_of_ten": 1.7, "in_ωB97M-V": {"set_by": "the products' parting", "ΔH_kJ_per_mol": 491, "log10_of_the_prefactor_of_exp(−ΔH/RT)_per_s": 17.6}}}, "species": [{"species": "SiCl2(NH2)2", "name": "diaminodichlorosilane", "formula": "H4Cl2N2Si", "spin": "singlet", "starts_relaxed": {"by the learned potential": 32, "by DFT, until clearly higher": 1}, "in_PBE0-D3(BJ)": {"bonds_to_the_centre": [{"ligand": "Cl", "count": 2, "distances_Å": {"Si–Cl": 2.057}, "bond_order": 0.84, "relaxed_force_constant_N_per_m": 266, "ligand's_intrinsic_charge_e": -0.35}, {"ligand": "NH2", "count": 2, "distances_Å": {"Si–N": 1.689}, "bond_order": 0.9, "relaxed_force_constant_N_per_m": 449, "ligand's_intrinsic_charge_e": -0.33}], "angles_degrees": {"Cl–Si–Cl": [106], "Cl–Si–N": [105, 117], "N–Si–N": [109]}, "centre's_charge_e": {"intrinsic": 1.37, "Bader": 3.08}, "dipole_moment_D": 2.32, "highest_filled_level_eV": -8.05, "orbital_gap_eV": 7.6, "zero_point_energy_kJ_per_mol": 149.7, "entropy_at_298_K_J_per_mol_K": 354, "strongest_harmonic_infrared_bands_[cm⁻¹,km/mol]": [[404, 164], [558, 218], [893, 149], [959, 143], [1570, 151]], "atoms_Å": "Si 0.000 0.000 0.000; Cl 1.497 0.668 -1.241; Cl -1.531 1.360 -0.192; N 0.725 -0.114 1.522; H 0.189 -0.434 2.312; H 1.457 0.522 1.787; N -0.698 -1.489 -0.387; H -0.142 -2.327 -0.362; H -1.440 -1.542 -1.064"}}, {"species": "SiCl(NH2)2", "name": "diamidochlorosilicon", "formula": "H4ClN2Si", "spin": "doublet", "⟨S²⟩_in_ωB97M-V": 0.752, "starts_relaxed": {"by the learned potential": 32, "by DFT, until clearly higher": 3}, "in_PBE0-D3(BJ)": {"bonds_to_the_centre": [{"ligand": "Cl", "count": 1, "distances_Å": {"Si–Cl": 2.087}, "bond_order": 0.87, "relaxed_force_constant_N_per_m": 228, "ligand's_intrinsic_charge_e": -0.36}, {"ligand": "NH2", "count": 2, "distances_Å": {"Si–N": 1.711}, "bond_order": 0.97, "relaxed_force_constant_N_per_m": 398, "ligand's_intrinsic_charge_e": -0.32}], "angles_degrees": {"Cl–Si–N": [104, 117], "N–Si–N": [106]}, "centre's_charge_e": {"intrinsic": 1.03, "Bader": 2.3}, "centre's_intrinsic_spin_population": 0.73, "dipole_moment_D": 2.24, "highest_filled_level_eV": -5.7, "orbital_gap_eV": 3.68, "zero_point_energy_kJ_per_mol": 142.1, "entropy_at_298_K_J_per_mol_K": 336, "strongest_harmonic_infrared_bands_[cm⁻¹,km/mol]": [[382, 146], [443, 165], [491, 141], [868, 94], [910, 131]], "atoms_Å": "Si 0.000 0.000 0.000; Cl -0.195 -0.877 -1.884; N -1.584 -0.042 0.646; H -1.746 0.331 1.568; H -2.180 -0.830 0.452; N 0.481 1.633 0.042; H -0.156 2.364 -0.238; H 1.442 1.891 -0.102"}}, {"species": "Cl", "name": "chlorine atom", "formula": "Cl", "smiles": "[Cl]", "spin": "doublet", "⟨S²⟩_in_ωB97M-V": 0.752}], "run_times": ["search over shapes, conformers and spins, with the learned potential OrbMol-v2, 2 runs (8 to 9 atoms): 38 to 41 s each on 4 vCPUs (AMD EPYC).", "PBE0-D3(BJ) relaxations and vibrations, in the DFT code, 3 runs (1 to 9 atoms): 5 to 207 s each on 4 vCPUs (AMD EPYC, Intel Xeon).", "single points in four functionals, with PBE0's charges and bond orders, in the DFT code, 3 runs (1 to 9 atoms): 7 to 57 s each on 4 vCPUs (AMD EPYC, Intel Xeon).", "CCSD(T) in a triple-zeta basis, and MP2 in a quadruple-zeta one, in the DFT code, 2 runs (8 to 9 atoms): 34 to 45 s each on 8 vCPUs (AMD EPYC).", "CCSD(T) in a triple-zeta basis, and MP2 in a quadruple-zeta one, in the DFT code (1 atoms): 4 s on 4 vCPUs (AMD EPYC).", "PBE0-D3(BJ) single points of the two unrelaxed fragments, in the DFT code (8 atoms): 7 s on 4 vCPUs (AMD EPYC)."]}